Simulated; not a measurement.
{"formula": "ScMoAl", "space_group": "Amm2", "property": "optical response and colour of a metal", "method": {"name": "r²SCAN", "program": "dft", "known_error": "In our tests on 21 metals, its reflectance near 633 nm missed the measured one by 4 percentage points in the median, but by 19 to 28 in copper, TiN and AuAl₂, and in an earlier test by 38 in VN."}, "notes": ["The spectrum is that of independent particles, without local fields or spin–orbit coupling. The free electrons' damping isn't calculated, but taken as 0.1 eV. The transitions between bands are smeared by 0.1 eV, and their lifetimes, which would smooth peaks and dips, are left out.", "A reflectance is a flat surface's at normal incidence, and the colour is that of its mirror reflection in daylight. They and ε are means over polarisations. The film is free-standing and has that mean ε, and the sunlight is AM1.5G. The sphere is far smaller than the wavelength, and a value for a range is a mean over photon energy.", "The lowest plasmon is taken as the first energy at which ε₁ rises through zero with an ε₂ under 2, or under 5 if that zero is sharp. The strongest peak of energy loss can lie far higher. Over 8 eV ε₁ often grazes zero, so the plasmon can be many eV wide, and another zero could have counted. Its energy hasn't been tested against measurement."], "structure": {"cell": {"a": 8.864, "b": 5.322, "c": 9.144}, "sites": [["Sc", "4c", 0.1834, 0, 0], ["Sc", "4c", 0.3158, 0, 0.3383], ["Mo", "2a", 0, 0, 0.5008], ["Mo", "2b", 0.5, 0, 0.8396], ["Mo", "4d", 0, 0.2386, 0.2549], ["Al", "4c", 0.2497, 0, 0.6785], ["Al", "4e", 0.5, 0.2462, 0.0846]], "relaxed_in": "r²SCAN", "starting_structure": "a calculated one from the Alexandria database"}, "values": {"unscreened_plasma_energy_of_free_electrons_eV": 2.66, "least_unscreened_plasma_energy_over_polarisations_eV": 1.73, "polarisation_of_plasmon_and_onset": "along b", "lowest_plasmon_eV": 16.97, "interband_onset_eV": null, "reflectance_percent": {"450 nm": 57, "550 nm": 58, "633 nm": 58, "650 nm": 59}, "permittivity_at_633_nm": {"ε1": -2.0, "ε2": 23}, "interband_ε2": {"0.5 eV": 86, "0.75 eV": 51, "1 eV": 40, "1.25 eV": 37, "1.5 eV": 32, "2 eV": 23, "3 eV": 14, "5 eV": 7.5}, "plasmonic_quality_−ε1/ε2_at_633_nm": 0.09, "colour_CIELAB": {"L*": 80, "a*": 0, "b*": 0, "C*": 1}, "sunlight_absorbed_by_an_opaque_piece_percent": 39, "daylight_through_a_10_nm_film_percent": 19, "width_of_hyperbolic_range_eV": 0.0, "absorption_of_a_small_sphere_in_water_um2_per_um3": {"400 to 700 nm": 14, "700 to 1350 nm": 4.2}, "mean_interband_ε2_from_800_to_2500_nm": 45}, "ground_state": {"method": "r²SCAN", "program": "dft", "energy_above_hull_meV_per_atom": 45, "magnetic_order": "none"}, "notes_on_the_results": {"notes": ["The free electrons' plasma energy is 2.66 eV (1.7 along a, 3.2 along b and 2.9 along c). The plasmon is given for light polarised along b, where the crystal conducts best. With the transitions between bands, the lowest plasmon lies at 16.97 eV, where that polarisation's ε₁ rises through zero and ε₂, with the free electrons' part, is 0.40.", "For light polarised along b, the ε₂ of the transitions between bands is already over 1 at 0.3 eV, the lowest energy that is looked at, so no onset is given. A clear window, in which it stays under 1 just above the plasmon, is looked for only where the plasmon lies under 5 eV.", "At 633 nm, by axis, ε is 0.23 + 26i along a, −2.2 + 22i along b and −4.2 + 23i along c. Depending on the polarisation, it reflects 58% along a, 57% along b and 59% along c, a contrast of 2 points.", "The absorption of a small sphere of it in water has no strong, clear peak between 0.5 and 5 eV, but rises to 70 μm² per μm³ by 5 eV. The sphere's plasmon needs ε₁ near −3.5 and a small ε₂.", "From 0.41 eV to 1.66 eV, ε₁ is negative for one polarisation and positive for another, and that is the widest of several such stretches. But to count as hyperbolic it has to be larger in size than ε₂ in both, and no such range is 0.05 eV wide. Within that stretch it comes nearest at 0.64 eV, where ε is 23 + 52i along a, −41 + 71i along b and −37 + 66i along c."]}, "run_times": {"this_property": ["r²SCAN single point with independent-particle optics (12 atoms, 288 k-points, 144-point k-mesh for the optics, 161 bands, k·p interpolation between the k-points): 3.8 min on 4 vCPUs (Intel Xeon)."]}}